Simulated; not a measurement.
{"subject": "Diffusion of one W adatom on Al(100)", "series": ["Adatoms on Al(100), in which the adatom changes", "W adatoms on metals' fcc (100) faces, in which the substrate's metal changes"], "substrate": "The cell has Al₈₀ and one adatom, in 11.28 × 11.28 Å at 90°, and is 23.5 Å high. It was cut from the fcc crystal (a = 3.990 Å in r²SCAN+rVV10), with close-packed rows along x, and its lowest 32 atoms are held. The clean slab was relaxed in each semilocal method, also from one random shake, which found nothing lower by over 0.02 eV. No other reconstruction was tried, whatever the real face does.", "method": {"r²SCAN+rVV10": "Plane-wave PAW in the DFT code, with a cutoff of 450 eV (the middle of a smooth one), 3 × 3 k-points centred on Γ, Gaussian smearing of 0.15 eV extrapolated to zero, and a dipole correction. Spin is collinear, with a free moment. Each site and saddle is converged to 0.03 eV/Å on DFT's own forces, and each saddle's DFT curvature along its path is negative or nearly zero, unless a doubt says otherwise. Forces had an SCF tolerance of 1e-6 eV an atom, which is looser than the default. Each energy had the default, and the program's search for lower electronic states.", "PBEsol": "Converged in the same way at its own lattice constant (+0.6%), with a cutoff of 420 eV. Its points began at r²SCAN+rVV10's, and it had no search of its own for other sites or paths.", "RPBE": "Converged in the same way at its own lattice constant (+1.9%), with a cutoff of 420 eV. Its points began at r²SCAN+rVV10's, and it had no search of its own for other sites or paths.", "search": "The learned potential PET-MAD-S v1.6.0, corrected to this case's 24 r²SCAN+rVV10 points, proposed the structures. From 4 unlike places it found 1 site and traced 1 path between sites. Exchange with the surface's atoms isn't covered. Every energy here is DFT's, but which sites a saddle joins, and the stability of each point in other directions, rest on that corrected potential.", "left_out": "The energies have no zero-point or thermal part, and no spin–orbit coupling. The cell is neutral, and the surface has no defects but those named."}, "known_errors": ["Against 87 measured barriers on flat faces, mostly of metals, r²SCAN+rVV10's median error is 26% (0.08 eV), more often too high than too low, which misses our mark of 20%. Between cases that share an adatom or a substrate and differ by over 0.1 eV, it has the right order in 169 of 186 pairs, with a mean error of 47% of the mean difference. The measurements have errors too, and those of different laboratories sometimes differ severalfold. On the 67 that all three have, the median errors are 25% in r²SCAN+rVV10, 26% in PBEsol and 19% in RPBE.", "Against 26 measured adsorption energies of metal atoms, nearly all on metals, r²SCAN+rVV10's median error is 26% (0.53 eV; always guessing the measured median gives 15%), and it binds too strongly in 21. That misses our mark of 10%.", "A harder search from other starts, begun on another potential, was made for 24 random cases of this sort. It changed none of 31 barriers by over 0.03 eV, and 2 more had a value in only one of the searches. Rearranged structures are only met by chance, and it met one over 0.1 eV below the usual search's lowest in 1 of those cases. In one its lowest site was 1.6 eV (20%) higher.", "In 15 random cases on flat metals, two more layers with a finer k-mesh and more vacuum changed barriers by a mean of 0.01 eV (2% of their mean size) and at most 0.03 eV, and adsorption energies by a mean of 0.04 eV (1% or less of their mean size) and at most 0.14 eV. In 1 case the larger cell gave no barrier. In one more the two cells' lowest sites were unlike structures, 2.8 eV apart.", "In 11 random cases on flat metals, a wider cell changed barriers by a mean of 0.01 eV (3% of their mean size) and at most 0.07 eV, and adsorption energies by a mean of 0.04 eV (1% of their mean size) and at most 0.11 eV. In one more the two cells' lowest sites were unlike structures, 1.1 eV apart."], "meanings": "An adsorption energy is from the clean slab and the free atom, and is negative where the atom binds. A barrier for hopping is the highest saddle on the lowest route that was found from the adatom's lowest site to a copy of it, less that site's energy. A structure counts as rearranged, and not as a site, if an atom of the slab has left its place, or if the adatom lies over 2 Å below where it would touch the slab from above (by covalent radii).", "doubts": ["Some of these results are doubtful; see the notes after them."], "energies_eV": {"adsorption energy": {"r²SCAN+rVV10": -4.717, "PBEsol": -5.808, "RPBE": -4.702}}, "not_found": ["r²SCAN+rVV10 has no barrier for hopping in the easiest direction, as the paths that were tried lead down into a rearranged structure.", "The adsorption energy in the rearranged structure isn't given in r²SCAN+rVV10, as a structure that it uses has a whole endless row of the surface slid along, which only so small a cell allows."], "agreement_between_methods": ["The adsorption energy spans 1.106 eV among these 3 methods, or 22% of their mean size.", "They agree on the sign of each energy that more than one of them gives."], "sites_and_saddles_in_r²SCAN+rVV10": {"lowest site": {"place": "a fourfold hollow", "nearest_neighbours_A": "4 Al at 2.50, 1 Al at 2.71", "height_over_the_clean_slab's_outermost_atom_A": 1.03, "most_displaced_atom_of_the_slab": "Al, by 0.37 Å", "adatom's_Hirshfeld_moment_muB": 1.26, "cell's_moment_muB": 1.22, "change_in_the_work_function_eV": -0.17, "atoms_around_the_adatom_A": "W 0.00 0.00 0.00; Al 1.62 -1.62 -1.00; Al -1.62 -1.62 -1.00; Al 1.62 1.62 -1.00; Al -1.62 1.62 -1.00; Al 0.00 0.00 -2.71"}, "rearranged structure": {"energy_over_the_lowest_site_eV": -2.535, "nearest_neighbours_A": "2 Al at 2.66, 2 Al at 2.67, 2 Al at 2.77, 4 Al at 2.78", "height_over_the_clean_slab's_outermost_atom_A": -0.21, "most_displaced_atom_of_the_slab": "Al, by 2.35 Å, with its neighbours 1 Al at 2.56, 1 Al at 2.62, 1 W at 2.67, 1 Al at 2.71 Å", "adatom's_Hirshfeld_moment_muB": 0.0, "change_in_the_work_function_eV": -0.19, "atoms_around_the_adatom_A": "W 0.00 0.00 0.00; Al 1.12 -1.37 -1.99; Al 1.12 1.37 -1.99; Al -2.15 1.31 0.89; Al -2.16 -1.31 0.87; Al 2.37 -1.35 0.46; Al 2.37 1.36 0.46; Al -1.60 1.37 -1.81; Al -1.60 -1.37 -1.81; Al 0.02 -2.78 0.19; Al 0.02 2.78 0.19; Al -0.32 0.00 -3.94"}}, "clean_surface": {"work_function_eV": {"r²SCAN+rVV10": 4.42, "PBEsol": 4.35, "RPBE": 4.24}}, "free_atom": {"moment_muB": {"r²SCAN+rVV10": 6.0, "PBEsol": 6.0, "RPBE": 6.0}, "note": "Each is that method's lowest state, while the real atom has 4 unpaired electrons (by ASE's table)."}, "notes_on_the_results": {"doubts": ["The search met a structure in which the atom has gone beneath the surface, or displaced or reacted with its atoms, and which is 2.54 eV lower in r²SCAN+rVV10. So any barriers are those of a metastable adatom, and the barrier to that structure, which wasn't calculated, may be lower.", "At the rearranged structure an atom far from the adatom has moved by 1.4 Å, so its energy probably depends on the cell's size.", "The methods give the adatom unlike spins at its lowest site, with 1.3 μB in r²SCAN+rVV10, 0.0 μB in PBEsol and 0.0 μB in RPBE."]}, "run_times": ["r²SCAN+rVV10 relaxation of a bulk metal in the DFT code (1 atoms): 7 s on 8 vCPUs (AMD EPYC).", "r²SCAN+rVV10 relaxation of a clean slab (80 atoms): 103 s on 16 vCPUs (AMD EPYC).", "search for sites and paths on the learned potential PET-MAD-S v1.6.0 (81 atoms): 266 s on 8 vCPUs (AMD EPYC).", "r²SCAN+rVV10 single points that steer the search in the DFT code, 3 runs (81 atoms): 63 to 170 s each on 16 vCPUs (Intel Xeon).", "search for sites and paths on the learned potential PET-MAD-S v1.6.0, corrected to the DFT points so far, 3 runs (81 atoms): 350 to 779 s each on 8 vCPUs (AMD EPYC).", "r²SCAN+rVV10 points that settle a minimum, and its search for lower states, in the DFT code, 4 runs (81 atoms): 136 to 592 s each on 16 vCPUs (AMD EPYC, AMD EPYC 9755, Intel Xeon).", "r²SCAN+rVV10 points that settle a saddle, and its search for lower states, in the DFT code, 3 runs (81 atoms): 261 to 325 s each on 16 vCPUs (AMD EPYC 9755, Intel Xeon, Intel Xeon 6975P-C).", "r²SCAN+rVV10 single point of a clean slab, with the search for lower states, in the DFT code (80 atoms): 111 s on 16 vCPUs (AMD EPYC).", "r²SCAN+rVV10 states of a free atom in the DFT code (1 atoms): 31 s on 8 vCPUs (AMD EPYC).", "PBEsol relaxation of a bulk metal in the DFT code (1 atoms): 5 s on 8 vCPUs (AMD EPYC).", "PBEsol relaxation of a clean slab, 2 runs (80 atoms): 9 to 56 s each on 16 vCPUs (AMD EPYC).", "PBEsol single point of a clean slab, with the search for lower states, in the DFT code (80 atoms): 77 s on 16 vCPUs (AMD EPYC).", "PBEsol states of a free atom in the DFT code (1 atoms): 13 s on 8 vCPUs (AMD EPYC).", "PBEsol points that settle a minimum, and its search for lower states, in the DFT code (81 atoms): 253 s on 16 vCPUs (Intel Xeon).", "RPBE relaxation of a bulk metal in the DFT code (1 atoms): 6 s on 8 vCPUs (AMD EPYC).", "RPBE relaxation of a clean slab, 2 runs (80 atoms): 12 to 65 s each on 16 vCPUs (AMD EPYC).", "RPBE single point of a clean slab, with the search for lower states, in the DFT code (80 atoms): 87 s on 16 vCPUs (AMD EPYC).", "RPBE states of a free atom in the DFT code (1 atoms): 13 s on 8 vCPUs (AMD EPYC).", "RPBE points that settle a minimum, and its search for lower states, in the DFT code (81 atoms): 538 s on 16 vCPUs (AMD EPYC 9755)."]}